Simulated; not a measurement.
{"formula": "Ba2DyBiO6", "space_group": "Fm-3m", "property": "infrared spectrum", "method": {"name": "r²SCAN, from the harmonic vibrations at Γ and the Born charges", "program": "our DFT code", "known_error": "In our tests of r²SCAN on 200 measured infrared and Raman lines of 41 crystals, half of the frequencies were within 1.6% and nine in ten within 7%, soft ones worst, but no intensity was compared with a measurement; none of those tests used our PAW files with 4f in the core."}, "notes": ["By symmetry, the optical modes are A1g + Eg + 2T2g, seen in Raman spectra alone; 4T1u, seen in infrared spectra alone; and T1g + T2u, seen in neither.", "Only a few kinds of bond are examined in naming a mode's motion, so it may also stretch others.", "The lines are at their harmonic, transverse frequencies, and a negative one is imaginary. Stability away from Γ wasn't calculated. Intensities are areas, averaged over directions and for a mole of the formula as it's written. A relative one has the largest as 100, and is null where symmetry forbids the line. Only the main shares of the kinetic energy are given.", "The values leave out spin–orbit coupling.", "The remaining notes are on the crystal's structure and ground state.", "A real form can lie above another if it is made at high pressure or temperature. DFT can also misrank two forms, as r²SCAN puts rutile above anatase, and hcp Co above bcc.", "Dy is calculated as trivalent, with its 4f electrons held in the core, so their moment and levels are left out. Its PAW file is pslibrary's, regenerated with an added f projector that was set by agreement with VASP.", "The gap in r²SCAN is usually too narrow, but the 4f levels that are left out, above all Pr's and Tb's, can really lie inside a wide gap, and make the real one narrower still.", "The ground state's values with spin–orbit coupling are our DFT code's without it, plus the changes that VASP finds in r²SCAN, since our DFT code can't add it with our PAW files that hold 4f electrons in the core."], "caution": "Some of these results are doubtful; see the notes after them.", "values": {"infrared_active_lines": 4, "strongest_line_cm-1": null, "as_calculated_for_the_unstable_structure": {"strongest_line_cm-1": 577, "its_intensity_km_per_mol": 3571, "total_intensity_km_per_mol": 8350, "highest_polar_longitudinal_frequency_cm-1": 672, "lines": [{"frequency_cm-1": -103, "symmetry": "T1g", "relative_intensity": null, "raman_active": false, "kinetic_energy": "O 100%"}, {"frequency_cm-1": 79, "symmetry": "T1u", "relative_intensity": 34, "raman_active": false, "kinetic_energy": "Ba 60%, O 20%, Bi 16%"}, {"frequency_cm-1": 83, "symmetry": "T2g", "relative_intensity": null, "raman_active": true, "kinetic_energy": "Ba 98%"}, {"frequency_cm-1": 179, "symmetry": "T1u", "relative_intensity": 43, "raman_active": false, "kinetic_energy": "Dy 67%, O 25%"}, {"frequency_cm-1": 180, "symmetry": "T2u", "relative_intensity": null, "raman_active": false, "kinetic_energy": "O 100%"}, {"frequency_cm-1": 241, "symmetry": "T1u", "relative_intensity": 56, "raman_active": false, "kinetic_energy": "Bi 48%, O 46%"}, {"frequency_cm-1": 323, "symmetry": "T2g", "relative_intensity": null, "raman_active": true, "kinetic_energy": "O 98%"}, {"frequency_cm-1": 563, "symmetry": "Eg", "relative_intensity": null, "raman_active": true, "kinetic_energy": "O 100%", "motion": "stretches Bi–O and Dy–O"}, {"frequency_cm-1": 577, "symmetry": "T1u", "relative_intensity": 100, "raman_active": false, "kinetic_energy": "O 96%", "motion": "stretches Bi–O and Dy–O"}, {"frequency_cm-1": 722, "symmetry": "A1g", "relative_intensity": null, "raman_active": true, "kinetic_energy": "O 100%", "motion": "stretches Bi–O and Dy–O"}]}}, "structure": {"cell": {"a": 8.605}, "sites": [["Ba", "8c", 0.25, 0.25, 0.25], ["Dy", "4a", 0, 0, 0], ["Bi", "4b", 0.5, 0.5, 0.5], ["O", "24e", 0.2571, 0, 0]], "relaxed_in": "r²SCAN", "starting_structure": "a measured one from the Crystallography Open Database"}, "ground_state": {"method": "r²SCAN", "program": "our DFT code", "energy_above_hull_meV_per_atom": 6, "magnetic_order_without_4f_moments": "none"}, "notes_on_the_results": {"notes": ["No line or strength counts as a value, since the structure is unstable.", "The Born charges, as means over directions and each element's atoms, are 2.70 for Ba, 4.54 for Dy, 4.88 for Bi and −2.47 for O. A line's dipole needn't follow from the mean Born charges, since their principal values run from −3.55 to −1.93 for O. A flat surface's strongest phonon polariton, at which the permittivity is −1, lies at 652 cm⁻¹.", "An imaginary frequency means that in r²SCAN the crystal would distort along that vibration. Moving the atoms along the vibration at 103i cm⁻¹ would lower the space group to I4/m, R-3 or C2/m, or further, depending on how its components are combined.", "The remaining notes are on the crystal's structure and ground state.", "The crystal lies 6 meV per atom above another structure of this formula, one built by analogy with a form of Ba₂TbBiO₆, in space group C2/m."]}, "run_times": {"this_property": ["Our DFT code, r²SCAN DFPT Γ-point phonons, permittivity and Born charges with their ground state (10 atoms, 5×5×5 k-mesh, 6×6×6 k-mesh for the field's response in a reduced basis, 10×10×10 k-mesh for the sum of the electric susceptibility): 2.3 min on 16 vCPUs (AMD EPYC)."]}}